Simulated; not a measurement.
{"formula": "LaNiGa11", "space_group": "C2/m", "property": "electric field gradients and quadrupole couplings", "method": {"name": "r²SCAN", "program": "our DFT code", "known_error": "In our tests on 74 crystals, 83 quadrupole couplings of various elements lay typically 10% from the measured ones, and within 25% four times in five, though small ones can be far off."}, "notes": ["The gradients are for atoms at rest. Vzz is the tensor's principal value of largest size. A coupling is the size of eQVzz/h, for the isotope's tabulated quadrupole moment Q (Stone, IAEA, INDC(NDS)-0833, 2021). A site's number counts its element's sites in the structure's order.", "The gradient at Ni is less sure than the known error says. In our repeats of gradients over 0.3 × 10²¹ V/m² that passed our other checks, our DFT code's and VASP's sizes differed by over a quarter at 17 of 48 sites of Ni and 12 of 44 of Ir, against 4% of all others."], "caution": "Some of these results are doubtful; see the notes after them.", "structure": {"cell": {"a": 5.131, "b": 12.117, "c": 7.79, "beta": 106.62}, "sites": [["La", "2a", 0, 0, 0], ["Ni", "2d", 0, 0.5, 0.5], ["Ga", "2c", 0, 0, 0.5], ["Ga", "4e", 0.25, 0.25, 0], ["Ga", "8j", 0.1238, 0.3897, 0.2425], ["Ga", "8j", 0.2132, 0.1719, 0.3712]], "relaxed_in": "r²SCAN", "starting_structure": "a calculated one from the Alexandria database"}, "values": {"sites": {"La": {"Vzz_1e21_V_per_m2": 8.38, "asymmetry": 0.61, "isotope": "139La", "quadrupole_coupling_size_MHz": 41.7, "highest_NQR_line_MHz": 8.59}, "Ni": {"Vzz_1e21_V_per_m2": -1.46, "asymmetry": 0.51, "isotope": "61Ni", "quadrupole_coupling_size_MHz": 5.74, "highest_NQR_line_MHz": 2.99}, "Ga1": {"Vzz_1e21_V_per_m2": -4.64, "asymmetry": 0.98, "isotope": "69Ga", "quadrupole_coupling_size_MHz": 19.2, "highest_NQR_line_MHz": 11.0}, "Ga2": {"Vzz_1e21_V_per_m2": 6.4, "asymmetry": 0.94, "Vzz_axis": "at 83° to its shortest bond (to Ga)", "isotope": "69Ga", "quadrupole_coupling_size_MHz": 26.5, "highest_NQR_line_MHz": 15.1}, "Ga3": {"Vzz_1e21_V_per_m2": -3.61, "asymmetry": 0.93, "Vzz_axis": "at 26° to its shortest bond (to Ni)", "isotope": "69Ga", "quadrupole_coupling_size_MHz": 14.9, "highest_NQR_line_MHz": 8.47}, "Ga4": {"Vzz_1e21_V_per_m2": -5.75, "asymmetry": 0.19, "Vzz_axis": "at 26° to its shortest bond (to Ni)", "isotope": "69Ga", "quadrupole_coupling_size_MHz": 23.8, "highest_NQR_line_MHz": 12.0}}}, "ground_state": {"method": "r²SCAN", "program": "our DFT code", "energy_above_hull_meV_per_atom": 145, "magnetic_order": "none"}, "notes_on_the_results": {"notes": ["By Löwdin's projections, Ga1's p orbital along the axis of Vzz holds 0.80 electrons, and the two across it 0.69 each on average; Ga2's p orbital along the axis of Vzz holds 0.56 electrons, and the two across it 0.69 each on average; Ga4's p orbital along the axis of Vzz holds 0.72 electrons, and the two across it 0.59 each on average. These counts move charge from anions to cations, so they compare only between sites with like neighbours, and to about 0.03 electron. In our tests an imbalance of under 0.2 electron followed the gradient poorly.", "At La and Ni, a coarser mesh of k-points may change the gradient by up to a quarter, or by 0.04 × 10²¹ V/m² where it is small.", "Where the asymmetry is near 1, Vzz's sign and axis say little."]}, "run_times": {"this_property": ["Our DFT code, r²SCAN single point with electric field gradients, 2 runs (13 atoms): 34 s (375 k-points) and 59 s (882 k-points) on 16 vCPUs (Intel Xeon).", "Our DFT code, r²SCAN single point (13 atoms, 375 k-points): 50 s on 16 vCPUs (Intel Xeon).", "Together these used 38 vCPU-minutes."]}}